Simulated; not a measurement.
{"formula": "Nb2W3B2", "space_group": "C2/m", "property": "electric field gradients and quadrupole couplings", "method": {"name": "r²SCAN", "program": "dft", "known_error": "In our tests on 74 crystals, 83 quadrupole couplings of various elements lay typically 10% from the measured ones, and within 25% four times in five, though small ones can be far off."}, "notes": ["The gradients are for atoms at rest. Vzz is the tensor's principal value of largest size. A coupling is the size of eQVzz/h, for the isotope's tabulated quadrupole moment Q (Stone, IAEA, INDC(NDS)-0833, 2021). A site's number counts its element's sites in the structure's order.", "Spin–orbit coupling is left out, which can move the gradients at and beside W. In our tests it moved some heavy elements' by next to nothing, and Bi's in Bi₂Se₃ by over half.", "We haven't compared a gradient at W1 and W2 with measurement, so the known error doesn't cover it."], "caution": "Some of these results are doubtful; see the notes after them.", "structure": {"cell": {"a": 9.585, "b": 3.217, "c": 6.194, "beta": 97.13}, "sites": [["Nb", "4i", 0.3703, 0, 0.6381], ["W", "2a", 0, 0, 0], ["W", "4i", 0.3182, 0, 0.1604], ["B", "4i", 0.0598, 0, 0.6254]], "relaxed_in": "r²SCAN", "starting_structure": "a calculated one from the Alexandria database"}, "values": {"sites": {"Nb": {"Vzz_1e21_V_per_m2": 3.9, "asymmetry": 0.24, "isotope": "93Nb", "quadrupole_coupling_size_MHz": 30.2, "highest_NQR_line_MHz": 5.01}, "W1": {"Vzz_1e21_V_per_m2": -13.8, "asymmetry": 0.24}, "W2": {"Vzz_1e21_V_per_m2": 8.65, "asymmetry": 0.66}, "B": {"Vzz_1e21_V_per_m2": 0.31, "asymmetry": 0.33, "Vzz_axis": "at 62° to its shortest bond (to B)", "isotope": "11B", "quadrupole_coupling_size_MHz": 0.305, "highest_NQR_line_MHz": 0.155}}}, "ground_state": {"method": "r²SCAN", "program": "dft", "energy_above_hull_meV_per_atom": 106, "magnetic_order": "none"}, "notes_on_the_results": {"notes": ["By Löwdin's projections, B's p orbital along the axis of Vzz holds 0.90 electrons, and the two across it 0.91 each on average. These counts move charge from anions to cations, so they compare only between sites with like neighbours, and to about 0.03 electron. In our tests an imbalance of under 0.2 electron followed the gradient poorly.", "At Nb, W1 and W2, a coarser mesh of k-points may change the gradient by up to a quarter, or by 0.04 × 10²¹ V/m² where it is small."]}, "run_times": {"this_property": ["r²SCAN single point with electric field gradients, 2 runs (7 atoms): 18 s (2,160 k-points) and 28 s (4,752 k-points) on 16 vCPUs (Intel Xeon).", "r²SCAN single point (7 atoms, 960 k-points): 6 s on 16 vCPUs (AMD EPYC).", "Together these used 14 vCPU-minutes."]}}